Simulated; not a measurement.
{"formula": "Rb2CeNpS6", "space_group": "Fm-3m", "property": "effective masses", "method": {"name": "r²SCAN+rVV10 without spin–orbit coupling or phonons, as the bare bands' conductivity masses, averaged over each edge's carriers at 300 K", "program": "The DFT code and BoltzTraP2 26.3.1", "known_error": "We have no test on magnets or on bands as narrow as its electrons', whose masses depend strongly on the functional, and whose real carriers often hop as small polarons."}, "notes": ["The distance to the next band is the least at one k-point, among the states within 0.1 eV of the edge.", "The masses are averaged over magnetic domains.", "The moments are held in their order, which a real crystal may have lost at 300 K. Another order, even of nearly the same energy, can halve or double a heavy mass.", "In reality an actinide's 5f bands are much changed by spin–orbit coupling and by correlation, which are left out, so the figures for any edge that is made of them are only a rough guide.", "The remaining notes are on the crystal's structure and ground state.", "r²SCAN leaves the 4f electron of trivalent Ce at the Fermi level, which can make an insulator a metal. A partly filled 4f shell has several states in r²SCAN, and a calculation can end in one that is up to 0.1 eV per atom above the lowest.", "A partly filled 5f shell has several states in r²SCAN, and a calculation can end in one that is up to 0.1 eV per atom above the lowest, with another gap and another ranking of the magnetic orders.", "The ground state's moments on neptunium are the spins alone, without the orbital moments that spin–orbit coupling brings. The real moments on neptunium, and their order, may be quite different, or they may vanish.", "r²SCAN puts the filled 5f levels of neptunium too high and the empty ones too low, so the real gap may be much wider than r²SCAN's.", "With spin–orbit coupling a gap in r²SCAN+rVV10 is usually too narrow, so it needn't be nearer the real one than the gap without.", "r²SCAN+rVV10 can choose the wrong magnetic order, or give one to a crystal that really has none."], "caution": "Some of these results are doubtful; see the notes after them.", "values": {"electron_mass_mₑ": 4.3, "electron_density_of_states_mass_mₑ": 5.4, "effective_density_of_conduction_states_at_300_K_per_cm3": 3.2e+20, "distance_to_the_next_conduction_band_of_its_spin_eV": 0.0, "hole_mass_mₑ": 0.59, "hole_density_of_states_mass_mₑ": 3.0, "effective_density_of_valence_states_at_300_K_per_cm3": 1.3e+20, "distance_to_the_next_valence_band_of_its_spin_eV": 0.0}, "structure": {"cell": {"a": 10.404}, "sites": [["Rb", "8c", 0.25, 0.25, 0.25], ["Ce", "4a", 0, 0, 0], ["Np", "4b", 0.5, 0.5, 0.5], ["S", "24e", 0.2577, 0, 0]], "relaxed_in": "r²SCAN+rVV10", "starting_structure": "a calculated one from the Alexandria database"}, "ground_state": {"method": "r²SCAN+rVV10", "program": "dft", "energy_above_hull_meV_per_atom": 146, "magnetic_order": "antiferromagnetic"}, "notes_on_the_results": {"notes": ["Three bands of one spin meet at the valence top, to within 5 meV.", "The gap of these bands, 0.47 eV, is well under HSE06's, 0.80, so their edges may be other states than the real ones, or have other shapes.", "The conduction band may be cerium's 4f, which r²SCAN misplaces.", "The magnetic cell is twice as large as the crystal's primitive cell. That folds the bands, so the next band can be the same one, brought from another wavevector.", "The remaining notes are on the crystal's structure and ground state.", "Its Ce comes out tetravalent, with no moment, which is doubtful in a compound without N, O, F or Cl: in our tests Ce was trivalent in all 30 such compounds that had a gap and a measured structure, though most of their formulas ask for that. So the real crystal, if it exists, may have moments on Ce, and then a narrower gap or none, whatever the method's usual error."]}, "run_times": {"this_property": ["r²SCAN+rVV10 single point with band energies, 6 runs (20 atoms, 64 k-points, spin-polarised): from 55 s (bands at 16 k-points) to 3.5 min (bands at 261 k-points) on 16 vCPUs (Intel Xeon), summing to 15 min.", "BoltzTraP2, band interpolation and Boltzmann transport (20 atoms, 38 bands, 611 irreducible k-points): 19 s on 4 vCPUs (AMD EPYC).", "Together these used 4.1 vCPU-hours."]}}